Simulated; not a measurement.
{"formula": "Ca6AuZn5", "space_group": "Cmmm", "property": "optical response and colour of a metal", "method": {"name": "r²SCAN", "program": "dft", "known_error": "In our tests on 21 metals, its reflectance near 633 nm missed the measured one by 4 percentage points in the median, but by 19 to 28 in copper, TiN and AuAl₂, and in an earlier test by 38 in VN."}, "notes": ["The spectrum is that of independent particles, without local fields or spin–orbit coupling. The free electrons' damping isn't calculated, but taken as 0.1 eV. The transitions between bands are smeared by 0.1 eV, and their lifetimes, which would smooth peaks and dips, are left out.", "A reflectance is a flat surface's at normal incidence, and the colour is that of its mirror reflection in daylight. They and ε are means over polarisations. The film is free-standing and has that mean ε, and the sunlight is AM1.5G. The sphere is far smaller than the wavelength, and a value for a range is a mean over photon energy. The dip is the lowest clear local minimum from 390 to 750 nm, and its place is only rough.", "The lowest plasmon is taken as the first energy at which ε₁ rises through zero with an ε₂ under 2, or under 5 if that zero is sharp. The strongest peak of energy loss can lie far higher. Over 8 eV ε₁ often grazes zero, so the plasmon can be many eV wide, and another zero could have counted. Its energy hasn't been tested against measurement."], "values": {"unscreened_plasma_energy_of_free_electrons_eV": 5.18, "least_unscreened_plasma_energy_over_polarisations_eV": 4.84, "polarisation_of_plasmon_and_onset": "along c", "lowest_plasmon_eV": 11.53, "interband_onset_eV": null, "reflectance_percent": {"450 nm": 50, "550 nm": 49, "633 nm": 59, "650 nm": 65}, "permittivity_at_633_nm": {"ε1": -4.7, "ε2": 4.8}, "dip_in_reflectance": {"wavelength_nm": 580, "reflectance_percent": 44}, "interband_ε2": {"0.5 eV": 54, "0.75 eV": 18, "1 eV": 8.9, "1.25 eV": 5.8, "1.5 eV": 4.5, "2 eV": 4.7, "3 eV": 6.2, "5 eV": 4.4}, "plasmonic_quality_−ε1/ε2_at_633_nm": 0.98, "colour_CIELAB": {"L*": 76, "a*": 1, "b*": -1, "C*": 1}, "sunlight_absorbed_by_an_opaque_piece_percent": 28, "daylight_through_a_10_nm_film_percent": 46, "width_of_hyperbolic_range_eV": 0.0, "absorption_of_a_small_sphere_in_water_um2_per_um3": {"400 to 700 nm": 38, "700 to 1350 nm": 4.4}, "mean_interband_ε2_from_800_to_2500_nm": 14}, "structure": {"cell": {"a": 5.148, "b": 15.485, "c": 7.28}, "sites": [["Ca", "4k", 0, 0, 0.245], ["Ca", "8n", 0, 0.3358, 0.2487], ["Au", "2b", 0.5, 0, 0], ["Zn", "2c", 0.5, 0, 0.5], ["Zn", "4i", 0, 0.1745, 0], ["Zn", "4j", 0, 0.1667, 0.5]], "relaxed_in": "r²SCAN", "starting_structure": "a calculated one from the Alexandria database"}, "ground_state": {"method": "r²SCAN", "program": "dft", "energy_above_hull_meV_per_atom": 45, "magnetic_order": "none"}, "notes_on_the_results": {"notes": ["The free electrons' plasma energy is 5.18 eV (5.1 along a, 4.8 along b and 5.5 along c). The plasmon is given for light polarised along c, where the crystal conducts best. That polarisation's ε₁ first rises through zero at 7.03 eV, but with an ε₂ of 2.1 that is too damped to count as a plasmon. With such a loss a zero counts only if its width is under a fifth of its energy, and this one's width is 2.43 eV. The lowest zero that is sharp, or has little loss, is the plasmon at 11.53 eV.", "Up to 8 eV, the mean ε₂ of the transitions between bands has local peaks of 8.8 at 2.3 eV, 5.0 at 4.7 eV and 3.3 at 7.6 eV. For light polarised along c, the ε₂ of the transitions between bands is already over 1 at 0.3 eV, the lowest energy that is looked at, so no onset is given. A clear window, in which it stays under 1 just above the plasmon, is looked for only where the plasmon lies under 5 eV.", "At 633 nm, depending on the polarisation, it reflects 57% along a, 59% along b and 59% along c, a contrast of 2 points.", "Between 0.5 and 5 eV, a small sphere of it in water absorbs with its most prominent peak at 1.99 eV, where its cross-section for each volume is 42 μm² per μm³ and ε is −4.0 + 4.9i for the polarisation that absorbs most. By 5 eV that cross-section has risen further, to 109. The sphere's plasmon needs ε₁ near −3.5 and a small ε₂.", "From 7.23 eV to 7.33 eV, ε₁ is negative for one polarisation and positive for another, and that is the widest of several such stretches. But to count as hyperbolic it has to be larger in size than ε₂ in both, and no such range is 0.05 eV wide. Within that stretch it comes nearest at 7.28 eV, where ε is 0.05 + 2.5i along a, 0.04 + 2.5i along b and −0.05 + 2.5i along c."]}, "run_times": {"this_property": ["r²SCAN single point with independent-particle optics (12 atoms, 192 k-points, 96-point k-mesh for the optics, 182 bands, k·p interpolation between the k-points): 2.4 min on 4 vCPUs (AMD EPYC)."]}}